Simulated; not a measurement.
{"formula": "Ba4O3F2", "space_group": "C2/m", "property": "band gap under pressure", "method": {"name": "r²SCAN, from cells of slightly less and more volume with the shape and atoms relaxed, at 0 K", "program": "dft", "known_error": "In our tests of r²SCAN on nine mostly stiff crystals without moments, the gap's dE/d ln V was on average 1.0 eV from the measured one and its dE/dP 7 meV per GPa, though a soft crystal's error per GPa can be many times that."}, "notes": ["The remaining notes are on the crystal's structure and ground state.", "The gap in r²SCAN is typically 20 to 30% too narrow, by our tests."], "caution": "Some of these results are doubtful; see the notes after them.", "structure": {"cell": {"a": 13.149, "b": 3.882, "c": 9.948, "beta": 123.81}, "sites": [["Ba", "4i", 0.2326, 0, 0.2945], ["Ba", "4i", 0.4108, 0, 0.1117], ["O", "2a", 0, 0, 0], ["O", "4i", 0.2096, 0, 0.8254], ["F", "4i", 0.3627, 0, 0.6178]], "relaxed_in": "r²SCAN", "starting_structure": "a calculated one from the Alexandria database"}, "values": {"gap_slope_with_pressure_meV_per_GPa": null, "gap_slope_with_log_volume_eV": null, "least_direct_gap_slope_with_log_volume_eV": null, "hydrostatic_bulk_modulus_GPa": 51.9}, "ground_state": {"method": "r²SCAN", "program": "dft", "energy_above_hull_meV_per_atom": 60, "band_gap_eV": 3.28, "magnetic_order": "none"}, "notes_on_the_results": {"notes": ["With 2% less and more volume (steps of 0.02 in ln V), and the shape and atoms relaxed, the pressure changes by +1.09 and −0.98 GPa, which is a bulk modulus of 51.9 GPa. Each 1% of volume changes a by 0.34%, b by 0.32% and c by 0.22%, and the angles too.", "The r²SCAN gap changes by −2 meV when squeezed and by −12 meV when stretched. Those make no single slope. The squeezed side alone gives a dE/d ln V of 0.12 eV and the stretched side −0.60, and neither counts as a result.", "The least direct gap changes by −7 meV when squeezed and by −8 meV when stretched. Those make no single slope. The squeezed side alone gives a dE/d ln V of 0.36 eV and the stretched side −0.40, and neither counts as a result."]}, "run_times": {"this_property": ["r²SCAN relaxation in a fixed cell, 7 runs (9 atoms, 200 k-points): from 9 s (2 steps) to 18 s (4 steps) on 16 vCPUs (AMD EPYC), summing to 90 s.", "r²SCAN single point with band energies, 3 runs (9 atoms, 48 k-points, bands at 62 k-points): 12 to 14 s each on 4 vCPUs (AMD EPYC), summing to 38 s.", "Together these used 27 vCPU-minutes."]}}